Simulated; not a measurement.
{"formula": "C4H8Cl2GeO2", "space_group": "C2/c", "property": "dielectric response", "method": {"name": "r²SCAN perturbation theory for the field, and r²SCAN+rVV10 finite displacements for the vibrations, at 0 K", "program": "dft"}, "notes": ["Harmonic stretches of bonds to H lie several per cent above the real ones.", "Any group that turns in the real crystal, and would add to the static permittivity, is held here in one orientation.", "The indices and the reflectance, at normal incidence, hold well below the gap and above the vibrations, and the polarisability is by Clausius and Mossotti's relation. A single permittivity is a mean over directions, and the single index and the reflectance follow from the mean electronic permittivity. The principal indices are listed lowest first, and the birefringence is their spread.", "Tensors have x along a and y in the plane of a and b, and a Born tensor is that of the atom at its site's listed position, with a row for each direction of the field. An element's sites are numbered in the structure's order.", "The listed frequencies are harmonic, at Γ and transverse, with each degenerate set given once. Stability away from Γ wasn't calculated.", "The remaining notes are on the crystal's structure and ground state.", "The gap in r²SCAN+rVV10 is typically 20 to 30% too narrow, by our tests."], "caution": "Some of these results are doubtful; see the notes after them.", "values": {"static_permittivity": 5.65, "electronic_permittivity": 2.92, "ionic_permittivity": 2.72, "refractive_index": 1.71, "principal_refractive_indices": [1.692, 1.701, 1.737], "birefringence": 0.045, "reflectance_below_the_gap": 0.069, "electronic_polarisability_Å3_per_formula_unit": 17.4, "static_permittivity_tensor": [[7.9, 0, -0.08], [0, 3.72, 0], [-0.08, 0, 5.32]], "electronic_permittivity_tensor": [[2.91, 0, -0.04], [0, 2.86, 0], [-0.04, 0, 3.0]], "born_charges_e": [{"site": "Ge", "mean": 2.52, "tensor": [[2.92, 0, -0.05], [0, 1.72, 0], [-0.13, 0, 2.92]]}, {"site": "H1", "mean": -0.01, "tensor": [[0.05, -0.06, 0], [-0.01, 0.07, 0.05], [-0.05, -0.1, -0.17]]}, {"site": "H2", "mean": 0.0, "tensor": [[0.05, -0.08, 0.02], [-0.05, 0.03, 0.06], [0, -0.06, -0.08]]}, {"site": "H3", "mean": 0.05, "tensor": [[0.04, 0.03, 0.04], [0.12, -0.01, -0.04], [0.04, -0.01, 0.12]]}, {"site": "H4", "mean": 0.04, "tensor": [[0.02, 0.04, 0.07], [0.15, 0.02, -0.05], [0.04, -0.01, 0.09]]}, {"site": "C1", "mean": 0.5, "tensor": [[0.3, 0.59, -0.18], [0.35, 0.72, -0.22], [-0.05, -0.14, 0.48]]}, {"site": "C2", "mean": 0.53, "tensor": [[0.39, 0.58, -0.17], [0.38, 0.8, -0.28], [-0.06, -0.17, 0.39]]}, {"site": "O", "mean": -1.25, "tensor": [[-1.82, -0.12, 0.15], [0.03, -1.33, 0.01], [0.09, 0.01, -0.62]]}, {"site": "Cl", "mean": -1.11, "tensor": [[-0.48, 0.02, 0.09], [-0.01, -1.16, -0.39], [0.05, -0.77, -1.68]]}], "infrared_active_frequencies_cm-1": [61, 84, 93, 96, 104, 119, 130, 133, 165, 176, 259, 275, 294, 329, 423, 479, 490, 622, 836, 840, 856, 901, 1015, 1046, 1080, 1082, 1102, 1139, 1233, 1269, 1307, 1318, 1346, 1387, 1387, 1408, 1453, 1459, 1462, 1470, 3013, 3022, 3023, 3032, 3112, 3115, 3117, 3120], "permittivity_that_each_adds": [0.05, 0.31, 0.04, 0.3, 1.17, 0.07, 0.03, 0.02, 0.1, 0.02, 0.33, 0.0, 0.08, 0.09, 0.0, 0.0, 0.0, 0.02, 0.0, 0.05, 0.0, 0.0, 0.0, 0.0, 0.02, 0.0, 0.01, 0.0, 0.0, 0.01, 0.0, 0.0, 0.0, 0.0, 0.0, 0.0, 0.0, 0.0, 0.0, 0.0, 0.0, 0.0, 0.0, 0.0, 0.0, 0.0, 0.0, 0.0], "other_optical_frequencies_cm-1": [31, 44, 58, 76, 87, 87, 92, 114, 119, 130, 139, 163, 167, 272, 282, 302, 307, 425, 480, 491, 621, 834, 843, 857, 901, 1015, 1049, 1073, 1081, 1103, 1136, 1226, 1270, 1314, 1318, 1343, 1383, 1389, 1410, 1453, 1459, 1472, 1474, 3014, 3022, 3024, 3033, 3111, 3115, 3117, 3120], "highest_polar_longitudinal_frequency_cm-1": 3120}, "structure": {"cell": {"a": 7.521, "b": 11.63, "c": 8.576, "beta": 96.42}, "sites": [["Ge", "4e", 0, 0.0234, 0.25], ["H", "8f", 0.1211, 0.3599, 0.9066], ["H", "8f", 0.1205, 0.4313, 0.4075], ["H", "8f", 0.1636, 0.2899, 0.7294], ["H", "8f", 0.1636, 0.3603, 0.2314], ["C", "8f", 0.0984, 0.3631, 0.7784], ["C", "8f", 0.0984, 0.434, 0.2791], ["O", "8f", 0.1817, 0.4645, 0.7239], ["Cl", "8f", 0.0173, 0.1592, 0.4465]], "relaxed_in": "r²SCAN+rVV10", "starting_structure": "a measured one from the Crystallography Open Database"}, "ground_state": {"method": "r²SCAN+rVV10", "program": "dft", "energy_above_hull_meV_per_atom": 179, "magnetic_order": "none"}, "notes_on_the_results": {"notes": ["Of the 2.72 that the ions add to the mean permittivity, 1.17 comes from the vibration at 104 cm⁻¹ (kinetic energy 49% Ge, 20% C, 15% O and 12% Cl), 0.33 from that at 259 cm⁻¹ (68% Cl and 30% Ge) and 0.31 from that at 84 cm⁻¹ (64% Cl and 20% C). The polar vibrations' mean frequency, weighted by what each adds and taken over inverse squares, is 113 cm⁻¹. That leaves out those under 84 cm⁻¹, which together add only 0.05.", "The lowest optical vibration's kinetic energy is 47% C, 19% H, 19% Cl and 10% Ge, and the highest one's 91% H.", "The lowest vibration at Γ, at 31 cm⁻¹, is too near zero to tell whether the crystal would distort.", "The structure's symmetry forbids piezoelectricity."], "on_the_method": {"known_error": "In our tests against measurements, in r²SCAN, electronic permittivities of main-group and closed-shell compounds were typically 4% too high (65 crystals), and static ones under 20 were 4% off (85, mostly measured at room temperature), but no tested crystal was molecular or hydrogen-bonded."}}, "run_times": {"this_property": ["r²SCAN+rVV10 finite-difference Γ-point phonons with their ground state (34 atoms, 24 k-points): 2.1 min on 16 vCPUs (AMD EPYC).", "r²SCAN DFPT permittivity and Born charges with their ground state (34 atoms, 24 k-points, further k-points of its own for the field's response): 11 s on 16 vCPUs (AMD EPYC).", "Together these used 37 vCPU-minutes."]}}